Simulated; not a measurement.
{"formula": "C18H15ClN4O2", "space_group": "P-1", "property": "Bader charges", "method": {"name": "r²SCAN+rVV10, with Bader's analysis of the density", "program": "our DFT code", "known_error": "In our tests on over 100 crystals, our DFT code's and VASP's mean charges of an element differed by 0.01 e in the median, and by about 0.3 e at most, in perchlorates, where our DFT code's match a calculation with all the electrons."}, "notes": ["Sites are numbered by element in the order of the structure's list, and are given only where an element's atoms differ by 0.05 e or more.", "A Bader charge is not an oxidation state: in a salt it's usually smaller, and in an alloy it also counts how the atoms share the space.", "Our own script averages the atoms' charges, and gives any maximum of the density on a bond between two like atoms of a non-metal or metalloid to those atoms."], "caution": "The crystal's structure or ground state is in some doubt; see the notes after the results.", "structure": {"cell": {"a": 7.535, "b": 7.727, "c": 13.82, "alpha": 79.3, "beta": 81.19, "gamma": 79.07}, "sites": [["C", "2i", 0.0185, 0.1719, 0.251], ["C", "2i", 0.0518, 0.3229, 0.1803], ["C", "2i", 0.0541, 0.5078, 0.8058], ["C", "2i", 0.1179, 0.8085, 0.6647], ["C", "2i", 0.1195, 0.1995, 0.866], ["C", "2i", 0.1258, 0.0073, 0.2353], ["C", "2i", 0.1876, 0.4898, 0.723], ["C", "2i", 0.1963, 0.2834, 0.4903], ["C", "2i", 0.2168, 0.6435, 0.6528], ["C", "2i", 0.2234, 0.4375, 0.4266], ["C", "2i", 0.2528, 0.1735, 0.7862], ["C", "2i", 0.2537, 0.0021, 0.1531], ["C", "2i", 0.2732, 0.1156, 0.4634], ["C", "2i", 0.2738, 0.1605, 0.0868], ["C", "2i", 0.2868, 0.3177, 0.7152], ["C", "2i", 0.3262, 0.4296, 0.3328], ["C", "2i", 0.382, 0.109, 0.3719], ["C", "2i", 0.4089, 0.2631, 0.3067], ["H", "2i", 0.074, 0.625, 0.0671], ["H", "2i", 0.0859, 0.0919, 0.9241], ["H", "2i", 0.1083, 0.8879, 0.2883], ["H", "2i", 0.1148, 0.2878, 0.5617], ["H", "2i", 0.1663, 0.5679, 0.4462], ["H", "2i", 0.3201, 0.6314, 0.5896], ["H", "2i", 0.3255, 0.0395, 0.7829], ["H", "2i", 0.3391, 0.8782, 0.1385], ["H", "2i", 0.3731, 0.1586, 0.0212], ["H", "2i", 0.3906, 0.3019, 0.6524], ["H", "2i", 0.4158, 0.5701, 0.207], ["H", "2i", 0.3976, 0.5176, 0.915], ["H", "2i", 0.4409, 0.9787, 0.3529], ["H", "2i", 0.4432, 0.6356, 0.0526], ["H", "2i", 0.4899, 0.2573, 0.2349], ["O", "2i", 0.3396, 0.5841, 0.2734], ["O", "2i", 0.4745, 0.4081, 0.8961], ["N", "2i", 0.0265, 0.3616, 0.8733], ["N", "2i", 0.1431, 0.9684, 0.6023], ["N", "2i", 0.1768, 0.3176, 0.0996], ["N", "2i", 0.2467, 0.9535, 0.5219], ["Cl", "2i", 0.2581, 0.7616, 0.9495]], "relaxed_in": "r²SCAN+rVV10", "starting_structure": "a measured one from the Crystallography Open Database"}, "values": {"mean_charges_e": {"C": 0.2, "H": 0.23, "O": -1.24, "N": -0.93, "Cl": -0.76}, "charges_of_unlike_sites_e": {"C1": 0.0, "C2": 0.59, "C3": 0.48, "C4": 0.42, "C5": 0.52, "C6": -0.02, "C7": 0.03, "C8": -0.04, "C9": 0.0, "C10": -0.03, "C11": 0.04, "C12": -0.03, "C13": 0.42, "C14": 0.6, "C15": -0.01, "C16": 0.61, "C17": -0.02, "C18": -0.02, "H1": 0.52, "H2": 0.16, "H3": 0.11, "H4": 0.08, "H5": 0.07, "H6": 0.1, "H7": 0.11, "H8": 0.09, "H9": 0.09, "H10": 0.09, "H11": 0.66, "H12": 0.61, "H13": 0.06, "H14": 0.6, "H15": 0.08, "N1": -1.36, "N2": -0.55, "N3": -1.29, "N4": -0.54}, "mean_basin_volumes_Å3": {"C": 9.9, "H": 5.1, "O": 17.5, "N": 14.5, "Cl": 32.9}}, "ground_state": {"method": "r²SCAN+rVV10", "program": "our DFT code", "energy_above_hull_meV_per_atom": 236, "magnetic_order": "none"}, "notes_on_the_results": {"notes": ["The remaining notes are on the crystal's structure and ground state.", "In our tests on crystals of molecules, so narrow a gap in r²SCAN+rVV10 was typically 25 to 40% narrower than HSE06's, which may itself be too narrow."]}, "run_times": {"this_property": ["Our DFT code, r²SCAN+rVV10 single point with Bader charges (80 atoms, 60 k-points): 29 s on 16 vCPUs (AMD EPYC)."]}}